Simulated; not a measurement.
{"formula": "Sr2Ir3CuSb4", "space_group": "P-4m2", "property": "orbital make-up of the electronic states", "method": {"name": "r²SCAN, with Löwdin's projections of the states", "program": "our DFT code", "known_error": "In our tests on 61 crystals, our DFT code and VASP agreed within 0.05 eV on a centre and 1 point on a share nine times in ten, but another choice of orbitals often changes a share by 10 to 60% of itself, and typically moves a centre by 0.1 eV, or by 0.3 for an early metal's d and 0.7 for a metal's p."}, "notes": ["Our DFT code projects the states on free atoms' orbitals, made orthogonal by Löwdin's method, and our own script averages over energy, so counts and shares are approximate.", "A shell's centre is the mean energy of the middle 80% of its filled states, over all its element's atoms, and its marks are the means around their 10% and 90% points. Its count includes its share of the bonds, so a formally empty shell has one too.", "Energies are from the Fermi level, and states are counted down to −12 eV, or −17 for Sb 5s and Sb 5p. A shell may have gaps between its marks, so its centre is a mean and needn't be a level. Weight in a distant band can pull a mark far out, and the centre too.", "Densities of states are of both spins, and are converged to about 5%, except beside narrow peaks and in dips. Those at the Fermi level are averaged over about 0.1 eV, so beside a steep edge they take in its tail.", "The rest of the states lies in shells that aren't named, such as most elements' outer s, or in no orbital, as between the atoms. Most metals' empty p shells aren't projected on, so their neighbours' counts and shares take in part of that weight.", "The empty d shell of Sr is projected on for the shares, and not for the counts.", "The d shell of Sr is wide enough to take in part of the neighbours' states, so its weight at the Fermi level can be too high.", "These states are calculated without spin–orbit coupling, which would split Ir 5d and Sb 5p."], "values": {"filled_shells": {"Ir 5d": {"electrons_per_atom": 8.4, "centre_eV": -2.68, "lower_mark_eV": -4.9, "upper_mark_eV": -0.9}, "Cu 3d": {"electrons_per_atom": 9.8, "centre_eV": -3.18, "lower_mark_eV": -4.1, "upper_mark_eV": -2.4}, "Sb 5s": {"electrons_per_atom": 1.6, "centre_eV": -10.16, "lower_mark_eV": -11.6, "upper_mark_eV": -5.1}, "Sb 5p": {"electrons_per_atom": 3.6, "centre_eV": -3.87, "lower_mark_eV": -6.1, "upper_mark_eV": -0.7}}, "states_at_the_fermi_level_per_eV_per_atom": 0.46, "mean_states_per_eV_per_atom_in_ranges_from_the_fermi_level": {"−1.5 to 0 eV": 0.63, "−0.3 to 0 eV": 0.54, "0 to 0.3 eV": 0.42, "0 to 1.5 eV": 0.35}, "shares_at_the_fermi_level_percent": {"Ir 5d": 38, "Sb 5p": 32, "Sr 4d": 15, "Sb 5s": 3, "Cu 3d": 3, "the rest": 9}, "states_at_the_fermi_level_per_eV_per_atom_of_its_element": {"Sr 4d": 0.34, "Ir 5d": 0.59, "Cu 3d": 0.14, "Sb 5s": 0.038, "Sb 5p": 0.37}}, "structure": {"cell": {"a": 4.634, "c": 10.397}, "sites": [["Sr", "2g", 0, 0.5, 0.2465], ["Ir", "1a", 0, 0, 0], ["Ir", "2g", 0, 0.5, 0.6197], ["Cu", "1b", 0.5, 0.5, 0], ["Sb", "1c", 0.5, 0.5, 0.5], ["Sb", "1d", 0, 0, 0.5], ["Sb", "2g", 0, 0.5, 0.8727]], "relaxed_in": "r²SCAN", "starting_structure": "a calculated one from the Alexandria database"}, "ground_state": {"method": "r²SCAN", "program": "our DFT code", "energy_above_hull_meV_per_atom": 62, "magnetic_order": "none"}, "notes_on_the_results": {"notes": ["Within 1.5 eV of the Fermi level the density of states, per eV and atom and averaged over about 0.1 eV, is highest (0.71) at −1.20 eV. Within 1.5 eV of the Fermi level it is lowest (0.22) at +1.25 eV."]}, "run_times": {"this_property": ["Our DFT code, r²SCAN single point with density of states, 2 runs (10 atoms, 256 k-points, 1,372-point k-mesh for the density of states): 37 s each on 16 vCPUs (AMD EPYC).", "Of these, the runs added for the analysis of the shells (methods run: r²SCAN) used 9.9 vCPU-minutes.", "Of these, the runs added for the analysis of the Fermi level (methods run: r²SCAN) used 9.9 vCPU-minutes.", "A calculation may also rest on runs that weren't added for it."]}}